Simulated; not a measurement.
{"formula": "La3Pt4Si2", "space_group": "C2/m", "property": "Bader charges", "method": {"name": "r²SCAN, with Bader's analysis of the density", "program": "our DFT code", "known_error": "In our tests on over 100 crystals, our DFT code's and VASP's mean charges of an element differed by 0.01 e in the median, and by about 0.3 e at most, in perchlorates, where our DFT code's match a calculation with all the electrons."}, "notes": ["Sites are numbered by element in the order of the structure's list, and are given only where an element's atoms differ by 0.05 e or more.", "A Bader charge is not an oxidation state: in a salt it's usually smaller, and in an alloy it also counts how the atoms share the space.", "Our own script averages the atoms' charges, and gives any maximum of the density on a bond between two like atoms of a non-metal or metalloid to those atoms.", "Electrons between the atoms, as in an electride, count as an atom's unless the density has a maximum there.", "The values leave out spin–orbit coupling."], "values": {"mean_charges_e": {"La": 1.67, "Pt": -1.5, "Si": 0.49}, "charges_of_unlike_sites_e": {"Pt1": -1.65, "Pt2": -1.35}, "mean_basin_volumes_Å3": {"La": 21.0, "Pt": 26.7, "Si": 16.1}}, "structure": {"cell": {"a": 11.327, "b": 4.247, "c": 8.634, "beta": 103.24}, "sites": [["La", "2a", 0, 0, 0], ["La", "4i", 0.3331, 0, 0.3292], ["Pt", "4i", 0.059, 0, 0.378], ["Pt", "4i", 0.2882, 0, 0.9248], ["Si", "4i", 0.3923, 0, 0.7144]], "relaxed_in": "r²SCAN", "starting_structure": "a calculated one from the Alexandria database"}, "ground_state": {"method": "r²SCAN", "program": "our DFT code", "energy_above_hull_meV_per_atom": 23, "magnetic_order": "none"}, "run_times": {"this_property": ["Our DFT code, r²SCAN single point with Bader charges (9 atoms, 480 k-points): 16 s on 16 vCPUs (AMD EPYC)."]}}